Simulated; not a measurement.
{"formula": "BiSbO3", "space_group": "Pnnm", "property": "effective masses", "method": {"name": "r²SCAN+rVV10 without spin–orbit coupling or phonons, as the bare bands' conductivity masses, averaged over each edge's carriers at 300 K", "program": "The DFT code and BoltzTraP2 26.3.1", "known_error": "Without spin–orbit coupling, masses in compounds of Tl, Pb, Bi, Po or At can be far off, and in our tests on two lead chalcogenides were about four times the measured ones or more."}, "notes": ["The layers lie in the ac plane.", "A carrier's mass is the harmonic mean over directions.", "The distance to the next band is the least at one k-point, among the states within 0.1 eV of the edge.", "Spin–orbit coupling on its heavy atoms can change the masses markedly.", "Coordinates of k are in the reciprocal axes of the conventional cell.", "The remaining notes are on the crystal's structure and ground state.", "Without spin–orbit coupling, a wide gap in r²SCAN+rVV10 of an oxide of Bi is typically within about 10% of the measured edge of absorption.", "With spin–orbit coupling a gap in r²SCAN+rVV10 is usually too narrow, so it needn't be nearer the real one than the gap without."], "caution": "The crystal's structure or ground state is in some doubt; see the notes after the results.", "structure": {"cell": {"a": 5.78, "b": 14.2, "c": 4.263}, "sites": [["Bi", "4g", 0.237, 0.0923, 0], ["Sb", "4g", 0.1883, 0.3554, 0], ["O", "4g", 0.0896, 0.2257, 0], ["O", "4g", 0.1383, 0.5984, 0], ["O", "4g", 0.4032, 0.8751, 0]], "relaxed_in": "r²SCAN+rVV10", "starting_structure": "a guess, made by putting other elements into another crystal's structure, and relaxing or resizing it with learned potentials"}, "values": {"electron_mass_mₑ": 0.68, "electron_masses_by_direction_mₑ": {"along c": 0.51, "along a": 0.69, "along b": 0.99}, "electron_mass_within_layers_mₑ": 0.58, "electron_density_of_states_mass_mₑ": 1.8, "effective_density_of_conduction_states_at_300_K_per_cm3": 5.9e+19, "conduction_bottom_at": "near k = (0.4, 0, 0.38)", "distance_to_the_next_conduction_band_eV": 0.0, "hole_mass_mₑ": 1.4, "hole_masses_by_direction_mₑ": {"along c": 0.55, "along a": 4.3, "along b": 27}, "hole_mass_within_layers_mₑ": 0.97, "hole_density_of_states_mass_mₑ": 5.6, "effective_density_of_valence_states_at_300_K_per_cm3": 3.4e+20, "valence_top_at": "near k = (0.4, 0, 0.38)", "distance_to_the_next_valence_band_eV": 0.0}, "ground_state": {"method": "r²SCAN+rVV10", "program": "dft", "energy_above_hull_meV_per_atom": 89, "magnetic_order": "none"}, "notes_on_the_results": {"notes": ["The remaining notes are on the crystal's structure and ground state.", "The crystal's relaxation began in space group P2_1/c with 20 atoms in the primitive cell, and ended within 0.03 Å of the higher symmetry of space group Pnnm.", "Learned potentials relaxed some other structures of this formula and put them higher, and DFT didn't calculate them, so one may still be lower."]}, "run_times": {"this_property": ["r²SCAN+rVV10 single point with band energies, 6 runs (20 atoms, 24 k-points): from 16 s (bands at 54 k-points) to 28 s (bands at 320 k-points) on 16 vCPUs (AMD EPYC), summing to 2.3 min.", "r²SCAN+rVV10 single point with band energies (20 atoms, 24 k-points, bands at 2 k-points): 18 s on 4 vCPUs (AMD EPYC).", "BoltzTraP2, band interpolation and Boltzmann transport (20 atoms, 8 bands, 796 irreducible k-points): 21 s on 4 vCPUs (Intel Xeon).", "Together these used 39 vCPU-minutes."]}}